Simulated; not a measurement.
{"formula": "SnV4O12", "space_group": "C2", "property": "lattice thermal conductivity", "of": {"temperature_K": 600}, "method": {"name": "the phonons' Boltzmann equation with three-phonon, four-phonon and isotope scattering, and wave-like tunnelling between branches, on forces from r²SCAN", "program": "The DFT code, phono3py 4.13 and FourPhonon 1.3, with our own scripts for the force constants", "known_error": "In our tests near 300 K, some in PBEsol, crystals that were too anharmonic for this method or had imaginary modes came out at 0.3 to 4 times the measured value."}, "notes": ["The crystal is taken as perfectly ordered, and any mixing of its elements on one kind of site, as in a solid solution, would usually lower the conductivity, and greatly if their masses differ widely.", "An element's sites are numbered in the order in which the structure lists them.", "Wavevectors q are in the reciprocal axes of the conventional cell.", "The values leave out spin–orbit coupling.", "The remaining notes are on the crystal's structure and ground state.", "In our tests on thirteen oxides of pentavalent V, the gap in r²SCAN was from 13% narrower than the measured one to 30% wider, and more often wider."], "caution": "Some of these results are doubtful; see the notes after them.", "structure": {"cell": {"a": 10.219, "b": 8.897, "c": 5.867, "beta": 110}, "sites": [["Sn", "2a", 0, -0.0071, 0], ["V", "4c", 0.1966, 0.3287, 0.9781], ["V", "4c", 0.209, 0.5084, 0.4951], ["O", "4c", 0.1163, -0.0001, 0.3557], ["O", "4c", 0.1297, 0.8295, 0.9466], ["O", "4c", 0.1349, 0.4262, 0.7041], ["O", "4c", 0.1332, 0.1519, 0.9425], ["O", "4c", 0.1496, 0.4215, 0.198], ["O", "4c", 0.1667, 0.6805, 0.4633]], "relaxed_in": "r²SCAN", "starting_structure": "a calculated one from the Materials Project"}, "values": {"conductivity_W_per_m_K": null}, "ground_state": {"method": "r²SCAN", "program": "dft", "energy_above_hull_meV_per_atom": 37, "magnetic_order": "none"}, "notes_on_the_results": {"notes": ["The conductivity isn't settled, since the calculation gives its phonons a mean width of 15.6% of their frequencies, counting none as over 100%, which is too wide for the method, whose limit is 8%. That width may be the method's error, since the crystal has stiff bonds, with phonons up to 1076 cm⁻¹, and where such bonds swing, as in a molecular ion, this method can overstate four-phonon scattering. Without four-phonon scattering, whose calculated rates are unsure once they are so high, the mean width would be 5.2%. The fitted force constants give no imaginary phonon.", "The solution itself came to 0.98 W/(m K), as a mean over directions. That and the figures below may be far off, and count as no values. In our tests, crystals that were too anharmonic mostly came out at 0.4 to 0.9 times their measured conductivities, but CuI at 4 times. The force constants were fitted to the forces in 142 randomly displaced supercells, with Born charges found by perturbation theory with r²SCAN.", "By direction, the solution came to 0.83 W/(m K) along a, 0.97 along b and 1.18 along c, and its principal values are 0.79, 0.97 and 1.18. The lowest lies 2° from the normal to b and c.", "The heat capacity is 2.52 MJ/(m³ K). In displacements as large as classical thermal motion's, the cubic forces are 21% of the harmonic ones. The strongest bonds set that figure, which says little of a loosely held atom. Over all the modes, most of which carry little heat, the phonons' widths are on average 15.6% of their frequencies, and would be 5.2% without four-phonon scattering. Four-phonon collisions make 59% of the scattering of those that carry the heat.", "Half of the heat is carried by phonons below 130 cm⁻¹, and nine tenths below 821, in a spectrum that reaches 1076 and whose widest gap runs from 581 to 685. Half is carried by free paths of over 0.53 nm, in modes that hold 3.4% of the heat capacity. Half is carried by phonons that are faster than 2.1 km/s, and half by those that live longer than 0.25 ps. These medians follow whichever modes still carry the heat, so more scattering can raise them.", "By frequency, in steps of 100 cm⁻¹ from zero, the shares of the heat are 46, 14, 7, 4, 1, 2, 1, 13 and 8%, with 4% above 900. By branch, counted from the lowest at each wavevector, the first 6 carry 13, 16, 14, 1, 1 and 2%, and the other 45 together 54%.", "These are the 8 modes with the largest shares of the heat on this mesh of 450 wavevectors, each with its number of equivalent wavevectors, its frequency, speed and lifetime, and their joint share: branch 3 at q = (0, 1/5, 0), ×2, 31 cm⁻¹, 3.8 km/s, 3.0 ps, 2.5%; branch 3 at q = (0, 0, 1/9), ×2, 33 cm⁻¹, 3.7 km/s, 3.8 ps, 2.5%; branch 3 at q = (1/5, 0, −1/9), ×2, 37 cm⁻¹, 4.3 km/s, 2.5 ps, 2.2%; branch 2 at q = (0, 0, 1/9), ×2, 16 cm⁻¹, 2.4 km/s, 8.5 ps, 2.2%; branch 3 at q = (0, 1/5, 1/9), ×4, 42 cm⁻¹, 3.3 km/s, 1.7 ps, 1.7%; branch 2 at q = (0, 1/5, 1/9), ×4, 30 cm⁻¹, 2.9 km/s, 2.1 ps, 1.6%; branch 1 at q = (0, 0, 1/9), ×2, 11 cm⁻¹, 2.2 km/s, 6.8 ps, 1.6%; branch 2 at q = (0, 1/5, 0), ×2, 25 cm⁻¹, 3.1 km/s, 2.3 ps, 1.3%. The modes nearest Γ also stand for the longer waves that the mesh misses, so their shares, and those of the lowest frequencies, depend on the mesh. The four-phonon rates are sampled at random, so the lifetime and share of a mode that is scattered mostly that way can be far off.", "It would be 54% higher without four-phonon scattering, the same with one isotope of each element, and the same by relaxation times, which treat every collision as resisting the flow. Tunnelling between modes gives 73% of it, or 0.72 W/(m K), which is left out of the shares of the heat above. Our own correction for the longest sound waves, which phono3py's mesh samples poorly, gives 3% of the conductivity. In grains of 100 nm, whose walls scatter every phonon, it is 0.97 W/(m K), or 99% as much. Of the heat in those grains, tunnelling aside, half is carried below 138 cm⁻¹ and nine tenths below 822, and the lowest three branches carry 40%. With the bulk crystal's tunnelling, the conductivity within such a grain is 0.82 W/(m K) along a, 0.96 along b and 1.17 along c. Tunnelling isn't calculated again for the mean values without four-phonon scattering, with one isotope of each element and in grains, but is held at 0.72 W/(m K).", "By the fitted force constants, the lowest optical mode at Γ is 67 cm⁻¹, with 61% of its kinetic energy on O (28% on O6 and 15% on O4) and 38% on V (22% on V2 and 17% on V1); and the lowest mode of the waves that double the cell, at the zone-boundary point q = (1, 0, 0), is 18 cm⁻¹, with 50% of its kinetic energy on O (14% on O4 and 11% on O3) and 49% on V (29% on V1 and 20% on V2). Under 40 cm⁻¹ the fit can be off by tens of cm⁻¹, and can hide a weak instability.", "At 600 K its phonons are strongly damped. Heat then also shifts their frequencies, which is left out, and can change the value by a third or more. The widths and the four-phonon share may be too high, and the conductivity too low, since the crystal has stiff bonds, with phonons up to 1076 cm⁻¹, and where such bonds swing, as in a molecular ion, this method can overstate four-phonon scattering.", "A separate calculation of its harmonic spectrum, by frozen waves, found no imaginary mode at its own wavevectors."]}, "run_times": {"this_property": ["Drawing of randomly displaced supercells: 3 s on 4 vCPUs (AMD EPYC).", "r²SCAN single point, 40 runs: from 13 s (68 atoms, 2 k-points) to 30 s (68 atoms, 3 k-points) on 4 vCPUs (AMD EPYC), summing to 14 min.", "r²SCAN single point, 106 runs: from 8 s (51 atoms, 2×2×2 k-mesh) to 29 s (85 atoms, 6 k-points) on 16 vCPUs (AMD EPYC), summing to 27 min.", "r²SCAN DFPT permittivity and Born charges with their ground state (17 atoms, 36 k-points, further k-points of its own for the field's response): 10 s on 16 vCPUs (AMD EPYC).", "phono3py and FourPhonon, phonon Boltzmann transport with three-phonon scattering and randomly sampled four-phonon processes, after a fit of force constants to given forces (17 atoms, 450 three-phonon q-points): 13 min on 16 vCPUs (AMD EPYC).", "Together these used 12 vCPU-hours."]}}